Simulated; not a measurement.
{"formula": "Ca2Cu2Al", "space_group": "Immm", "property": "electric field gradients and quadrupole couplings", "method": {"name": "r²SCAN", "program": "dft", "known_error": "In our tests on 74 crystals, 83 quadrupole couplings of various elements lay typically 10% from the measured ones, and within 25% four times in five, though small ones can be far off."}, "notes": ["The gradients are for atoms at rest. Vzz is the tensor's principal value of largest size. A coupling is the size of eQVzz/h, for the isotope's tabulated quadrupole moment Q (Stone, IAEA, INDC(NDS)-0833, 2021)."], "caution": "Some of these results are doubtful; see the notes after them.", "values": {"sites": {"Ca": {"Vzz_1e21_V_per_m2": -1.34, "asymmetry": 0.6, "isotope": "43Ca", "quadrupole_coupling_size_MHz": 1.32, "highest_NQR_line_MHz": 0.273}, "Cu": {"Vzz_1e21_V_per_m2": 5.38, "asymmetry": 0.27, "Vzz_axis": "along c", "isotope": "63Cu", "quadrupole_coupling_size_MHz": 28.6, "highest_NQR_line_MHz": 14.5}, "Al": {"Vzz_1e21_V_per_m2": 1.3, "asymmetry": 0.18, "isotope": "27Al", "quadrupole_coupling_size_MHz": 4.6, "highest_NQR_line_MHz": 1.37}}}, "structure": {"cell": {"a": 4.243, "b": 5.474, "c": 9.063}, "sites": [["Ca", "4i", 0, 0, 0.304], ["Cu", "4g", 0, 0.2545, 0], ["Al", "2b", 0, 0.5, 0.5]], "relaxed_in": "r²SCAN", "starting_structure": "a calculated one from the Open Quantum Materials Database"}, "ground_state": {"method": "r²SCAN", "program": "dft", "energy_above_hull_meV_per_atom": 0, "magnetic_order": "none"}, "notes_on_the_results": {"notes": ["By Löwdin's projections, Cu's d orbitals hold 9.76 electrons, and dxy + dx²−y² − (dxz + dyz)/2 − dz² is −0.03, with z along the axis of Vzz. These counts move charge from anions to cations, so they compare only between sites with like neighbours, and to about 0.03 electron. A positive imbalance makes Vzz more positive, but uneven p orbitals, which aren't counted, often outweigh it.", "At Ca and Al, a coarser mesh of k-points may change the gradient by up to a quarter, or by 0.04 × 10²¹ V/m² where it is small."]}, "run_times": {"this_property": ["r²SCAN single point with electric field gradients (5 atoms, 3,645 k-points): 14 s on 16 vCPUs (AMD EPYC).", "r²SCAN single point with electric field gradients (5 atoms, 1,944 k-points): 26 s on 4 vCPUs (AMD EPYC).", "r²SCAN single point (5 atoms, 864 k-points): 19 s on 4 vCPUs (AMD EPYC).", "Together these used 6.7 vCPU-minutes."]}}